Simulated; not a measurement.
{"material": "I4₁md NbAs(101) on P6₃/mmc Lu(0001)", "family": "joints between two conductors", "design": {"substrate": "Lu", "film": "NbAs", "fit": 1}, "method": "One abrupt interface between two stoichiometric slabs in vacuum, at 0 K, with the film strained to the substrate. Indices are on the axes of each space group's standard setting. Each crystal was relaxed beforehand in r²SCAN+rVV10 in VASP. The learned potential PET-MAD ranked its faces and endings, and with D3 chose the arrangement, and but for magnetic metals and some other magnets set the film's thinning and inner displacements and each slab's far face, which DFT holds as they are. r²SCAN+rVV10 in our DFT code (PAW, 480 eV, dipole correction) relaxed up to 6 Å on each side of the interface, and the same atoms of each slab alone, for up to three pairs of endings. The values are those of the pair with the highest work of separation less the cost of its two cuts, which is the potential's less what the bare slabs gain in DFT.", "check_against_measurements": {"summary": "The works were compared with published values for 30 pairs. The 6 pairs of solid elements, whose values rest on estimated surface energies, were 0.27 J/m² off (root mean square), but the 24 of a metal on a carbide, nitride or boride, mostly measured as liquid drops and then raised by 28% (the median by which the solid metals' calculated surface energies exceed their liquids' measured surface tensions), were 1.3 J/m² too high on average, and their differences hardly beat predicting none (1.15 against 1.26 J/m²). The work functions of 41 faces, nearly all of elements, were 0.31 eV off, and 0.11 eV too low on average. Works between other compounds, and the distance, are unchecked. About a fifth of the library was added after this comparison: most of its magnets, ordered alloys and semimetals, every crystal of over 24 atoms, and those with Pr, Nd or a noble gas.", "properties": {"work of separation": {"bar": "missed, with an error in a change of 1.18 J/m², against a bar of 0.45 and 1.44 for predicting no change", "least_change_taken_as_resolved": "1.45 J/m²"}, "contact potential": {"bar": "missed, with an error in a change of 0.41 eV, against a bar of 0.30 and 0.82 for predicting no change", "least_change_taken_as_resolved": "0.45 eV"}}}, "known_limit": "Where our DFT code holds a lanthanide's 4f shell in the core, it uses pslibrary's PAW files with an added f projector. That projector was set by agreement with VASP, so a repeat in VASP isn't wholly independent.", "warnings": ["The 4f electrons of Lu are held in the core, as for a trivalent atom, by pslibrary's PAW files with an added f projector that was set by agreement with VASP.", "Nothing tests how far the two crystals would react in time, or whether this interface could be grown. Other faces, endings or oxygen contents can give very different values."], "substrate": {"formula": "Lu", "space_group": "P6_3/mmc", "lattice_lengths_A": [3.5, 3.5, 5.46], "face": "(0001)", "cells_in_the_ending": 1, "outer_planes_before_relaxing": "Lu, Lu at 2.7 Å", "bare_work_function_eV": 3.58}, "film": {"formula": "NbAs", "space_group": "I4_1md", "lattice_lengths_A": [3.454, 3.454, 11.718], "face": "(101)", "cells_in_the_ending": 1, "outer_planes_before_relaxing": "As, As at 0.8 Å, Nb at 1.4 Å, Nb at 2.2 Å", "on_the_relaxed_bare_face": "each element's outermost atom lies at a depth of 0.0 Å for As and 1.3 Å for Nb", "note": "The lattice lengths are the unstrained crystal's, and the bare levels the strained film's.", "bare_work_function_eV": 5.36}, "fit": "2 cells of NbAs(101) on 4 of Lu(0001), with [010] along [11-20], in 42.4 Å² and 52 atoms; the film is strained by +1.3% and −0.8% in the plane and −0.2% along its normal", "values": {"work_of_separation_J_per_m2": 3.93, "shortest_distance_across_A": 2.62, "contact_potential_eV": 1.78}, "standard_errors": {}, "definitions": {"work_of_separation_J_per_m2": "The energy to part the interface into two relaxed slabs, with the film still strained.", "shortest_distance_across_A": "The shortest distance between an atom of the substrate and one of the film.", "contact_potential_eV": "The film's work function less the substrate's, on the bare faces that join."}, "search": ["the learned potential PET-MAD, with D3's dispersion, relaxed 32 placings of 2 pairs of endings, and has a work of separation of 3.75 J/m² for this one", "Lu ends, before relaxing and in one cell of its face, in Lu, Lu at 2.7 Å", "NbAs ends, before relaxing and in one cell of its face, in As, As at 0.8 Å, Nb at 1.4 Å, Nb at 2.2 Å"], "other_endings": ["in the same DFT with NbAs ending in As, Nb at 0.6 Å, Nb at 1.4 Å, As at 2.5 Å, which ranks 0.37 J/m² behind: contact potential +0.88 eV and work of separation 3.38 J/m², with a bare work function of 4.45 eV for NbAs and As–Lu nearest across (its joined cell's furthest atom, of As, moved 0.54 Å)"], "bonding": "shortest distance across 2.62 Å (As–Lu, the film's atom first); contacts within 1.17 times their covalent radii and 0.7 Å of both atoms' shortest: As–Lu 28.3 per nm² at 2.62–3.17 Å, Nb–Lu 2.4 per nm² at 3.18 Å", "structure": {"cell_A": [[3.5, 0.0, 0.0], [0.0, 12.124, 0.0], [0.0, 0.0, 38.4]], "symbols": "Lu Lu Lu Lu Lu Lu Lu Lu Lu Lu Lu Lu Lu Lu Lu Lu Lu Lu Lu Lu Nb Nb As As Nb Nb As As Nb Nb As As Nb Nb As As Nb Nb As As Nb Nb As As Nb Nb As As Nb Nb As As", "substrate_atoms": 20, "positions_from_the_learned_potential_A": [[1.75, 1.0, 7.0], [3.5, 2.02, 9.62], [1.75, 1.01, 12.34], [3.48, 2.02, 14.98], [1.73, 1.16, 17.74], [3.5, 4.03, 7.0], [1.75, 5.05, 9.62], [3.5, 4.04, 12.34], [1.74, 5.07, 14.94], [3.49, 4.14, 17.55], [1.75, 7.06, 7.0], [3.5, 8.08, 9.62], [1.75, 7.07, 12.34], [3.49, 8.08, 15.11], [1.74, 6.82, 17.81], [3.5, 10.09, 7.0], [1.75, 11.11, 9.62], [3.5, 10.1, 12.34], [1.74, 11.13, 15.08], [3.48, 10.21, 17.88], [1.72, 10.39, 31.4], [1.73, 6.57, 30.7], [3.48, 8.62, 30.39], [1.73, 11.47, 29.21], [1.73, 9.02, 28.33], [3.48, 11.86, 27.37], [3.48, 7.69, 26.9], [1.73, 10.4, 26.07], [1.73, 8.03, 24.97], [3.48, 10.85, 24.18], [3.48, 6.65, 23.54], [1.73, 9.43, 22.87], [1.73, 7.12, 21.6], [3.48, 9.98, 21.08], [1.73, 11.74, 20.19], [1.72, 8.76, 19.59], [3.47, 4.33, 31.4], [3.48, 0.51, 30.7], [1.73, 2.56, 30.39], [3.48, 5.41, 29.21], [3.48, 2.96, 28.33], [1.73, 5.79, 27.37], [1.73, 1.63, 26.9], [3.48, 4.34, 26.07], [3.48, 1.97, 24.97], [1.73, 4.78, 24.13], [1.73, 0.59, 23.58], [3.48, 3.41, 22.74], [3.48, 1.01, 21.67], [1.73, 3.91, 20.79], [3.48, 5.83, 20.03], [3.48, 2.4, 19.57]], "relaxed_positions_A": [[1.75, 1.0, 7.0], [3.5, 2.02, 9.62], [1.75, 1.01, 12.34], [3.49, 2.01, 14.98], [1.74, 1.2, 17.83], [3.5, 4.03, 7.0], [1.75, 5.05, 9.62], [3.5, 4.04, 12.34], [1.74, 5.07, 14.96], [3.49, 4.15, 17.59], [1.75, 7.06, 7.0], [3.5, 8.08, 9.62], [1.75, 7.07, 12.34], [3.49, 8.09, 15.13], [1.74, 6.78, 17.93], [3.5, 10.09, 7.0], [1.75, 11.11, 9.62], [3.5, 10.1, 12.34], [1.74, 11.13, 15.11], [3.48, 10.21, 17.96], [1.73, 10.36, 31.45], [1.73, 6.54, 30.75], [3.48, 8.59, 30.44], [1.73, 11.44, 29.25], [1.73, 8.99, 28.38], [3.48, 11.82, 27.41], [3.48, 7.66, 26.94], [1.73, 10.37, 26.11], [1.73, 8.0, 25.02], [3.48, 10.83, 24.22], [3.48, 6.62, 23.58], [1.73, 9.41, 22.92], [1.73, 7.1, 21.65], [3.48, 9.98, 21.13], [1.73, 11.69, 20.15], [1.73, 8.75, 19.66], [3.48, 4.3, 31.45], [3.48, 0.48, 30.75], [1.73, 2.52, 30.44], [3.48, 5.38, 29.25], [3.48, 2.93, 28.38], [1.73, 5.76, 27.41], [1.73, 1.6, 26.94], [3.48, 4.31, 26.11], [3.48, 1.94, 25.02], [1.73, 4.76, 24.17], [1.73, 0.57, 23.62], [3.48, 3.38, 22.76], [3.48, 0.98, 21.69], [1.73, 3.91, 20.81], [3.48, 5.79, 20.07], [3.48, 2.39, 19.6]], "largest_force_eV_per_A": 0.024}, "run_times": ["structure search with the learned potential PET-MAD and D3 (52 atoms): 122 s on 16 vCPUs (AMD EPYC).", "r²SCAN+rVV10 relaxation of a slab in our DFT code, 3 runs (20 to 52 atoms): 64 to 580 s each on 16 vCPUs (Intel Xeon).", "r²SCAN+rVV10 single point of a slab in our DFT code, 3 runs (20 to 52 atoms): 61 to 824 s each on 16 vCPUs (Intel Xeon).", "r²SCAN+rVV10 relaxation of a slab in our DFT code, 2 runs (32 atoms): 68 to 82 s each on 16 vCPUs (Intel Xeon).", "r²SCAN+rVV10 single point of a slab in our DFT code, 2 runs (32 atoms): 44 to 60 s each on 16 vCPUs (Intel Xeon)."]}